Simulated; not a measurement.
{"formula": "GeSe2", "space_group": "P2_1/c", "property": "Seebeck coefficient against doping and temperature", "of": {"carriers": "electrons"}, "method": {"name": "Boltzmann equation at a constant relaxation time, on HSE06's bands without spin–orbit coupling, as our own script fitted them to its levels and r²SCAN's", "program": "The DFT code and BoltzTraP2 26.3.1", "known_error": "In our only tests with gaps over 1 eV in r²SCAN, on three oxides and TiCoSb, whose gaps reach 2.2 eV, it fell short of all 14 measured coefficients, typically by a third. Those tests were with spin–orbit coupling. Our checks add no k-points between the lines that a note describes, so a value can occasionally be off by several times what they show, above all where many bands cross near an edge, as in a supercell."}, "notes": ["Each mass is that of one parabolic band with as many electrons and the same conductivity or Seebeck coefficient.", "The values without an axis are for grains of all orientations side by side. In so low a symmetry the axes are the conductivity's principal ones, which are found anew at each doping and temperature.", "While one sign of carrier conducts, the coefficient depends on how the relaxation time changes with energy, and not on its length. The second set of values has scattering in proportion to the density of states, which in doped crystals missed measurements by more, nearly always falling short, and sometimes had the wrong sign.", "The highest power factor is sought among the dopings of 10¹⁷ to 10²¹ per cm³ that give the coefficient the carriers' own sign, and leave the Fermi level within 0.5 eV of the gap.", "Doping only moves the Fermi level in the static crystal's bands, which is crude at 10²¹ per cm³. Phonon drag and polarons are left out, and whether the crystal can be so doped or so heated isn't calculated.", "The remaining notes are on the crystal's structure and ground state.", "A real form can lie above another if it is made at high pressure or temperature. DFT can also misrank two forms, as r²SCAN puts rutile above anatase, and hcp Co above bcc.", "The gap in r²SCAN+rVV10 is typically 20 to 30% too narrow, by our tests."], "caution": "Some of these results are doubtful; see the notes after them.", "structure": {"cell": {"a": 7.035, "b": 16.937, "c": 11.844, "beta": 90.84}, "sites": [["Ge", "4e", 0.1708, 0.1492, 0.2772], ["Ge", "4e", 0.1592, 0.5005, 0.2994], ["Ge", "4e", 0.342, 0.1537, 0.7216], ["Ge", "4e", 0.326, 0.6903, 0.2269], ["Se", "4e", 0.0824, 0.6605, 0.0948], ["Se", "4e", 0.1585, 0.2449, 0.1334], ["Se", "4e", 0.174, 0.0223, 0.1927], ["Se", "4e", 0.2296, 0.116, 0.9019], ["Se", "4e", 0.2774, 0.0358, 0.6195], ["Se", "4e", 0.326, 0.6775, 0.791], ["Se", "4e", 0.3278, 0.6071, 0.3863], ["Se", "4e", 0.4259, 0.1705, 0.4034]], "relaxed_in": "r²SCAN+rVV10", "starting_structure": "a calculated one from the Materials Project"}, "values": {"net_doping_per_cm3": [1e+18, 1e+19, 1e+20, 1e+21], "seebeck_coefficient_microvolt_per_K": {"300 K": [-519, -325, -152, -25], "600 K": [-605, -407, -213, -54], "900 K": [-649, -451, -255, -81]}, "seebeck_coefficient_with_scattering_by_density_of_states_microvolt_per_K": {"300 K": [-424, -231, -83, 19], "600 K": [-542, -346, -164, -6], "900 K": [-599, -401, -208, -30]}, "seebeck_coefficient_by_axis_microvolt_per_K": {"best conducting": {"300 K": [-528, -334, -160, -16], "600 K": [-610, -412, -216, -42], "900 K": [-648, -450, -252, -68]}, "second": {"300 K": [-483, -288, -106, null], "600 K": [-565, -367, null, null], "900 K": [null, null, null, null]}, "third": {"300 K": [-476, -284, -126, null], "600 K": [-597, -400, -217, -132], "900 K": [-686, -488, -300, -161]}}, "conductivity_over_relaxation_time_1e18_per_ohm_m_s": {"300 K": [0.036, 0.35, 3.0, 13], "600 K": [0.025, 0.25, 2.3, 13], "900 K": [0.019, 0.19, 1.8, 12]}, "conductivity_over_relaxation_time_by_axis_1e18_per_ohm_m_s": {"best conducting": {"300 K": [0.086, 0.85, 7.6, 35], "600 K": [0.064, 0.63, 5.9, 33], "900 K": [0.049, 0.49, 4.7, 29]}, "second": {"300 K": [0.014, 0.14, 0.99, null], "600 K": [0.0071, 0.069, null, null], "900 K": [null, null, null, null]}, "third": {"300 K": [0.007, 0.066, 0.46, null], "600 K": [0.0039, 0.038, 0.34, 2.6], "900 K": [0.0032, 0.032, 0.3, 2.8]}}, "fermi_level_above_the_conduction_band_bottom_eV": {"300 K": [-0.09, -0.02, 0.05, 0.23], "600 K": [-0.25, -0.12, 0.0, 0.22], "900 K": [-0.42, -0.25, -0.06, 0.19]}, "conductivity_mass_in_electron_masses": {"300 K": [0.79, 0.81, 0.94, 2.1], "600 K": [1.1, 1.1, 1.2, 2.2], "900 K": [1.5, 1.5, 1.6, 2.4]}, "seebeck_mass_in_electron_masses": {"300 K": [1.2, 1.2, 1.3, 0.85], "600 K": [1.2, 1.2, 1.2, 0.91], "900 K": [1.1, 1.1, 1.1, 0.94]}, "highest_power_factor_over_relaxation_time_1e10_W_per_m_K2_s": {"300 K": 7.0, "600 K": 11, "900 K": 13}, "doping_at_that_power_factor_per_cm3": {"300 K": 9e+19, "600 K": 1e+20, "900 K": 2e+20}, "seebeck_coefficient_at_that_power_factor_microvolt_per_K": {"300 K": -158, "600 K": -182, "900 K": -185}, "gap_of_these_bands_eV": 2.44}, "ground_state": {"method": "r²SCAN+rVV10", "program": "dft", "energy_above_hull_meV_per_atom": 9, "magnetic_order": "none"}, "notes_on_the_results": {"notes": ["The bands are r²SCAN's, corrected by a fit to HSE06's own levels at 33 k-points. Near the edges the fit misses a point that is left out of it by about 5 meV, on average.", "The bands have a gap of 2.44 eV, against a gap of 1.87 eV in r²SCAN.", "These bands leave out spin–orbit coupling, which in so large a cell could need more than the 108 GiB of memory that we gave a run. It would change the coefficient wherever it splits or moves a band's edge. In the DFT code's r²SCAN, the bands have a gap of 1.83 eV with it, and a gap of 1.87 eV without.", "The sums count the calculated bands' states within 1.2 eV of the band edges, with BoltzTraP2's limit on the Fermi function's argument (fd._FD_XMAX) set to 60. For the second set, our script finds the mean squared velocity at each energy in bins of 0.005 meV, on up to eight randomly shifted k-meshes.", "BoltzTraP2 interpolated the bands from 396 k-points that symmetry leaves distinct, and misses further points near the edges by about 2 meV. The crystal's lattice planes lie up to 16.9 Å apart, so each k-point near a band edge was put on a line of 16 across the zone, at right angles to those planes. As a check, the sums were repeated with lines of half as many, and with a Fourier series that is smoother from one line to the next, each time with other random shifts. That changes the given tables of Seebeck coefficients and conductivities by 5% or less, with a coefficient's size taken as at least 86 μV/K and at most 500. Any that it changes by over 5%, or doesn't give, is null, as is an axis's coefficient wherever its conductivity is. So is any mass or power factor that rests on one, or itself changes by over 10%, or whose best doping isn't settled.", "The remaining notes are on the crystal's structure and ground state.", "The crystal lies 9 meV per atom above another structure of this formula, one from the Materials Project in space group I-42d, whose strongest bonds, judged by their lengths, form a three-dimensional network."]}, "run_times": {"this_property": ["r²SCAN single point (48 atoms, 8 k-points): 43 s on 4 vCPUs (AMD EPYC 9R45).", "r²SCAN single point (48 atoms, 36 k-points): 36 s on 16 vCPUs (AMD EPYC).", "r²SCAN single point with band energies, 11 runs (48 atoms, 8 k-points): from 37 s (bands at 10 k-points) to 4.8 min (bands at 39 k-points) on 16 vCPUs (Intel Xeon), summing to 28 min.", "r²SCAN single point with band energies, 5 runs (48 atoms, 8 k-points): from 23 s (bands at 3 k-points) to 74 s (bands at 40 k-points) on 16 vCPUs (AMD EPYC), summing to 4.3 min.", "Gaussian-process model of a hybrid's correction to the bands, 3 runs: 1 to 2 s each on 4 vCPUs (AMD EPYC), summing to 5 s.", "HSE06 single point with band energies, 5 runs (48 atoms, 4 k-points, bands at 6 k-points, light settings): 61 to 84 s each on 32 vCPUs (AMD EPYC), summing to 6.3 min.", "BoltzTraP2, band interpolation and Boltzmann transport, 3 runs (48 atoms, 46 bands): from 27 s (208 irreducible k-points) to 41 s (396 irreducible k-points) on 4 vCPUs (Intel Xeon), summing to 1.8 min.", "Together these used 12 vCPU-hours."]}}